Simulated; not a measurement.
{"formula": "Ca4Mg3Cu", "space_group": "P4/mmm", "property": "electric field gradients and quadrupole couplings", "method": {"name": "r²SCAN", "program": "dft", "known_error": "In our tests on 74 crystals, 83 quadrupole couplings of various elements lay typically 10% from the measured ones, and within 25% four times in five, though small ones can be far off."}, "notes": ["The gradients are for atoms at rest. Vzz is the tensor's principal value of largest size. A coupling is the size of eQVzz/h, for the isotope's tabulated quadrupole moment Q (Stone, IAEA, INDC(NDS)-0833, 2021). A site's number counts its element's sites in the structure's order."], "caution": "Some of these results are doubtful; see the notes after them.", "structure": {"cell": {"a": 3.707, "c": 16.775}, "sites": [["Ca", "2g", 0, 0, 0.1323], ["Ca", "2g", 0, 0, 0.3992], ["Mg", "1c", 0.5, 0.5, 0], ["Mg", "2h", 0.5, 0.5, 0.2643], ["Cu", "1d", 0.5, 0.5, 0.5]], "relaxed_in": "r²SCAN", "starting_structure": "a calculated one from the Alexandria database"}, "values": {"sites": {"Ca1": {"Vzz_1e21_V_per_m2": -0.18, "asymmetry": 0.0, "isotope": "43Ca", "quadrupole_coupling_size_MHz": 0.18, "highest_NQR_line_MHz": 0.038}, "Ca2": {"Vzz_1e21_V_per_m2": 0.28, "asymmetry": 0.0, "isotope": "43Ca", "quadrupole_coupling_size_MHz": 0.281, "highest_NQR_line_MHz": 0.06}, "Mg1": {"Vzz_1e21_V_per_m2": -0.27, "asymmetry": 0.0, "isotope": "25Mg", "quadrupole_coupling_size_MHz": 1.28, "highest_NQR_line_MHz": 0.383}, "Mg2": {"Vzz_1e21_V_per_m2": -0.13, "asymmetry": 0.0, "isotope": "25Mg", "quadrupole_coupling_size_MHz": 0.638, "highest_NQR_line_MHz": 0.191}, "Cu": {"Vzz_1e21_V_per_m2": -0.24, "asymmetry": 0.0, "Vzz_axis": "along c", "isotope": "63Cu", "quadrupole_coupling_size_MHz": 1.26, "highest_NQR_line_MHz": 0.632}}}, "ground_state": {"method": "r²SCAN", "program": "dft", "energy_above_hull_meV_per_atom": 66, "magnetic_order": "none"}, "notes_on_the_results": {"notes": ["By Löwdin's projections, Cu's d orbitals hold 9.79 electrons, and dxy + dx²−y² − (dxz + dyz)/2 − dz² is 0.00, with z along the axis of Vzz. These counts move charge from anions to cations, so they compare only between sites with like neighbours, and to about 0.03 electron. A positive imbalance makes Vzz more positive, but uneven p orbitals, which aren't counted, often outweigh it.", "At Ca1, Ca2, Mg1 and Mg2, a coarser mesh of k-points may change the gradient by up to a quarter, or by 0.04 × 10²¹ V/m² where it is small."]}, "run_times": {"this_property": ["r²SCAN single point with electric field gradients (8 atoms, 1,734 k-points): 13 s on 16 vCPUs (AMD EPYC).", "r²SCAN single point with electric field gradients (8 atoms, 864 k-points): 19 s on 4 vCPUs (AMD EPYC).", "r²SCAN single point (8 atoms, 392 k-points): 20 s on 4 vCPUs (AMD EPYC).", "Together these used 6.1 vCPU-minutes."]}}